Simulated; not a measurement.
{"material": "perovskite SrTiO₃ with 2 Na for Sr and 1 O vacancy in 8 formula units, in the lowest arrangement found, stress-free", "wanted": "its permittivity, soft modes and gap, as a capacitor's dielectric", "series": ["perovskite SrTiO₃ with n times 2 Na for Sr and 1 O vacancy, in the lowest arrangement found, stress-free: the share changes", "perovskite SrTiO₃ with 2 M for Sr and 1 O vacancy in 8 formula units, in the lowest arrangement found, stress-free: M changes", "perovskite ATiO₃ with 2 Na for A and 1 O vacancy in 8 formula units, in the lowest arrangement found, stress-free: A changes", "perovskite SrMO₃ with 2 Na for Sr and 1 O vacancy in 8 formula units, in the lowest arrangement found, stress-free: M changes"], "method": "Plane-wave PAW DFT in VASP 6.6.1 (a patched build, r10 and r13), at 0 K and without spin, in a neutral periodic cell, Sr₆Na₂Ti₈O₂₃. It has a cutoff of 600 eV, mostly the GW potentials, a correction for Pulay stress, and 8 k-points, moved a quarter of a step off Γ. The learned potential PET-MAD relaxed all 7 distinct arrangements of the added and missing atoms. It then searched for distortions from 188 shaken starts, and PBEsol relaxed its lowest 6 minima and went on from the lowest. The arrangements had two searches, of which the second and longer favoured symmetric ones, and replaced the first only if PBEsol put it 3 meV per formula unit lower. As the cell repeats, its added Na atoms form endless rows of sites under 4 Å apart. Each functional relaxed the atoms and the lattice itself, and went on downhill wherever a vibration at Γ was unstable, alone or with a strain, whose stiffness was taken from the learned potential. So only distortions with this cell's period were tried. Force constants are by central differences: along all 114 directions in PBEsol, and along the soft and polar ones (30 in r²SCAN+rVV10 and 30 in the LDA) in the others, with PBEsol's between the rest. Optical permittivities and Born charges are by perturbation theory, which VASP doesn't have for meta-GGAs. So each permittivity that is labelled r²SCAN+rVV10 has that functional's structure and forces, but PBEsol's optical part and Born charges on that structure. For fields of 1 MV/cm, the atoms are relaxed at fixed strain under the field's forces on their zero-field Born charges, with the symmetry that the field leaves. Gaps are on a finer mesh through Γ. A hybrid's is for the r²SCAN+rVV10 structure, as PBEsol's gap there plus the hybrid's change from it on a coarse mesh. The dielectric-dependent hybrid is PBE0 with its share of exact exchange set to 1 over PBEsol's mean optical permittivity there. In r²SCAN+rVV10 the force on an atom of Na has a numerical ripple as it crosses the real-space grid. That was measured by sliding the whole crystal rigidly, at one k-point, and taken off the force constants, though some of it remains in the structure and in the values in a field. ", "definitions": "Permittivities are relative and at fixed strain, for one domain with classical ions at 0 K, and have no part from moving walls, hopping defects or carriers. a, b and c are the conventional axes of the ideal perovskite structure, as this cell deforms them. Where it shears them, values along a, b and c are along the three perpendicular directions that lie nearest to them. A mean is a third of the trace. A numerical range is for every force constant being 0.1 eV/Å² stiffer or softer, and a permittivity is given as over a value where a direction that carries a dipole is too flat to resolve. The permittivity between two fields is the change in electric displacement over the change in field, each applied to the relaxed cell. An axis's soft mode is the lowest transverse vibration that gives at least a tenth of the ions' permittivity along it, or else the one that gives most. Where several give about a tenth, a slight change in the forces can change which that is. A negative frequency is an imaginary one. A polar distortion is one that allows a polarisation which the ions on their ideal sites wouldn't, and may be only a dopant's off-centring. Shifts are from the nearest ideal sites, less the anions' mean shift. Their polarisation has no part from the electrons, and includes that of the atoms that move around a dopant or vacancy, which isn't ferroelectricity. Space groups hold within 0.012 Å, and coordinations are Hoppe's effective ones. A cell's framework is the bonds of the cations on Ti's sites, up to 1.3 times each one's mean length. The cell counts as its phase while it keeps most of the ideal framework's bonds, gains few others, and keeps roughly its shape, so it may be tilted, distorted, or rebuilt around a dopant.", "known_errors": ["Against measurements, where the first method is judged by marks that were set beforehand. In these checks alone, a cell with any polar distortion counts as having a 1/ε of 0, since none of the measured crystals is ferroelectric.", "1/ε of titanates and KTaO₃ at room temperature, in r²SCAN+rVV10, PBEsol and the LDA: 5 values are off by a mean 46%, 61% and 32%, or with signs −43%, −61% and −12% (mark 20%). That misses. Scored again afterwards, with each polar cell's own permittivity: 5 values are off by a mean 36%, 42% and 32%, or with signs −33%, −41% and −12%.", "1/ε of rutile, titanates and BaZrO₃ under 50 K, in r²SCAN+rVV10, PBEsol and the LDA: 6 values are off by a mean 32%, 49% and 31%, or with signs −27%, −49% and −2.7% (mark 20%). That misses.", "1/ε between undoped oxides or their axes, in r²SCAN+rVV10, PBEsol and the LDA: 20 changes are off by 23%, 24% and 26% of their mean size (mark 50%); the sign is right in 20, 20 and 20 of 20 (mark 80%). That passes. Scored again afterwards, with each polar cell's own permittivity: 20 changes are off by 24%, 26% and 26% of their mean size; the sign is right in 20, 19 and 20 of 20.", "1/ε with doping or alloying, in rutile, perovskites and MgO, where Al in rutile has only a sign, in r²SCAN+rVV10, PBEsol and the LDA: 7 changes are off by 132%, 122% and 136% of their mean size (mark 50%); the sign is right in 8, 5 and 7 of 10 (mark 80%). That misses. Scored again afterwards, with each polar cell's own permittivity: 7 changes are off by 62%, 72% and 63% of their mean size; the sign is right in 8, 6 and 7 of 10.", "Whether a crystal, alloy or strained film is ferroelectric when cold, in r²SCAN+rVV10, PBEsol and the LDA: it's right in 17, 15 and 17 of 19 (mark 80%). That passes.", "SrTiO₃'s permittivity between ±1 MV/cm at room temperature, from a fit that is probably extrapolated, and which of two directions in rutile a field lowers more, in r²SCAN+rVV10, PBEsol and the LDA: 1 value is off by 39%, 54% and 17%, or with signs 39%, 54% and 17% (mark 30%); the sign is right in 1, 1 and 1 of 1 (mark 100%). That misses.", "Undoped oxides' soft modes at room temperature, in r²SCAN+rVV10, PBEsol and the LDA: 11 values are off by a mean 17%, 27% and 15%, or with signs −14%, −27% and −9% (mark 15%). That misses.", "Undoped oxides' lattice constants at room temperature, in r²SCAN+rVV10, PBEsol and the LDA: 12 values are off by a mean 0.2%, 0.3% and 1.2%, or with signs −0.2%, −0.3% and −1.2% (mark 0.5%). That passes.", "Undoped oxides' optical permittivity, which for the first method is PBEsol's on its structure, in r²SCAN+rVV10, PBEsol and the LDA: 7 values are off by a mean 15%, 16% and 15%, or with signs 15%, 16% and 15% (mark 10%). That misses.", "Undoped oxides' gaps, mostly optical ones, in HSE06, the dielectric-dependent hybrid, r²SCAN+rVV10, PBEsol and the LDA: 18 values are off by a mean 8%, 6%, 29%, 42% and 40%, or with signs −2.6%, 3.0%, −29%, −42% and −40% (mark 10%); 11 changes are off by 38%, 20%, 38%, 48% and 43% of their mean size (mark 50%); the sign is right in 10, 11, 10, 9 and 10 of 11 (mark 80%). That passes.", "Undoped SrTiO₃ is slightly ferroelectric here in r²SCAN+rVV10 and PBEsol, but not in the LDA, so a change that undoes this can raise its permittivity. The real crystal isn't polar even when cold, because of its ions' quantum motion, which is left out here.", "A ferroelectric cell's permittivity is that of one frozen domain. So a dopant or strain that makes it more polar can lower it here, and yet raise it at room temperature, by bringing the Curie point nearer. No such permittivity has a check against measurements.", "A finer k-mesh moved a soft mode's force constant by up to 0.1 eV/Å² in rutile, anatase and SrTiO₃, which is about 3% of a permittivity of 100, and 30% of one of 1,000. Equivalent axes can differ by as much. Four cases were repeated whole on finer meshes, which moved their gaps by under 1%.", "In the first 63 repeats in Quantum ESPRESSO, with other potentials, PBEsol's 1/ε differed by a median 3%. Soft crystals differed more: KTaO₃'s permittivity was about 330 here and 2,500 there, and BaO's 109 and 75.", "A doped cell is one arrangement, and not an average over them. So the arrangement, and the cell's shape, can decide the sign of a change, and of a trend with the share.", "The learned potential slightly favours polar forms. Of the first 135 cells that were searched again from another seed, two ended lower, by 1 and 4 meV per formula unit. "], "doubts": ["Some of these results are doubtful; see the notes after them."], "static_permittivity_along_a_b_c": {"r²SCAN+rVV10": [441, 102, 194], "PBEsol": [530, 107, 131]}, "mean_static_permittivity": {"r²SCAN+rVV10": 246, "PBEsol": 256}, "principal_static_permittivities": {"r²SCAN+rVV10": [96.0, 200, 442], "PBEsol": [92.2, 145, 530]}, "optical_permittivity_along_a_b_c": {"PBEsol on the r²SCAN+rVV10 structure": [6.11, 5.7, 6.02], "PBEsol": [6.07, 5.68, 5.95]}, "along a (the most polarisable axis in PBEsol)": {"static_permittivity's_numerical_range": {"r²SCAN+rVV10": [336, "no upper bound"], "PBEsol": [362, "no upper bound"]}, "permittivity_between_fields_of_±1_MV_per_cm": {"r²SCAN+rVV10": 186, "PBEsol": 196}, "polarisation_gained_in_each_field_uC_per_cm2": {"r²SCAN+rVV10": [18.76, 13.96], "PBEsol": [21.06, 13.46]}, "energy_stored_in_each_field_J_per_cm3": {"r²SCAN+rVV10": [5.56, 5.31], "PBEsol": [6.2, 4.97]}}, "its_share_of_the_ions'_permittivity": {"r²SCAN+rVV10": [0.16, 0.18, 0.47], "PBEsol": [0.22, 0.11, 0.17]}, "the_cell's_lowest_and_highest_optical_vibration_per_cm": {"PBEsol": [21, 895]}, "gap_eV": {"r²SCAN+rVV10": 2.33, "PBEsol": 1.95, "HSE06": 3.47, "dielectric-dependent hybrid": 3.46}, "dielectric-dependent_hybrid's_share_of_exact_exchange": 0.168, "space_group": {"r²SCAN+rVV10": "P1, with a polar distortion", "PBEsol": "P1, with a polar distortion", "LDA": "Pm, with a polar distortion"}, "a_b_c_A": {"r²SCAN+rVV10": [3.873, 3.902, 3.874], "PBEsol": [3.868, 3.897, 3.877]}, "angles_deg": {"r²SCAN+rVV10": [89.9, 90.0, 90.0], "PBEsol": [89.9, 90.0, 90.0]}, "volume_per_formula_unit_A3": {"r²SCAN+rVV10": 58.54, "PBEsol": 58.44}, "mean_polar_shift_of_Ti_along_a_b_c_A": {"r²SCAN+rVV10": [-0.01, 0.049, 0.041], "PBEsol": [-0.015, 0.049, 0.061]}, "polarisation_of_the_ions'_shifts_by_formal_charges_uC_per_cm2": {"r²SCAN+rVV10": 9.9, "PBEsol": 12.4}, "mean_angle_at_the_anions_that_join_octahedra_deg": {"r²SCAN+rVV10": 171.1, "PBEsol": 170.6}, "what_explains_them_in_r²SCAN+rVV10": {"by_element": {"Sr": {"mean_bond_A": 2.704, "shortest_bond_A": 2.565, "coordination": 10.9, "largest_shift_A": 0.13, "mean_PBEsol_born_charge_along_a_b_c_e": [2.47, 2.61, 2.42]}, "Na": {"mean_bond_A": 2.728, "shortest_bond_A": 2.543, "coordination": 10.3, "largest_shift_A": 0.22, "mean_PBEsol_born_charge_along_a_b_c_e": [1.12, 1.13, 1.17]}, "Ti": {"mean_bond_A": 1.932, "shortest_bond_A": 1.799, "coordination": 5.6, "largest_shift_A": 0.18, "mean_PBEsol_born_charge_along_a_b_c_e": [7.08, 6.29, 6.98]}, "O": {"largest_shift_A": 0.37, "mean_PBEsol_born_charge_along_a_b_c_e": [-3.21, -2.97, -3.16]}}, "framework's_bonds": {"ideal": 46, "lost": 0, "new": 0}, "cations_on_the_sites_beside_each_anion_vacancy": ["Ti Ti"], "valence_edge": {"over_the_mean_potential_at_the_oxygen_cores_eV": 122.41, "elements'_shares": {"O": 0.99}}, "conduction_edge": {"over_the_mean_potential_at_the_oxygen_cores_eV": 124.74, "elements'_shares": {"Ti": 0.94}}}, "changes": {"from": "perovskite SrTiO₃, stress-free", "1000 over the mean static permittivity": {"r²SCAN+rVV10": 2.6, "PBEsol": 0.8, "methods_agree_on_the_sign": "no", "note": "In the LDA this change is only an estimate, since a direction in this cell is too flat to resolve. With a force constant of 0.02 eV/Å² there, 1000 over that cell's permittivity is 0.3, but it could be from 0 to 1.4."}, "the permittivity between fields of ±1 MV/cm along the most polarisable axis": {"r²SCAN+rVV10": -53.0, "PBEsol": -71.0, "methods_agree_on_the_sign": "yes"}, "the gap, in eV": {"r²SCAN+rVV10": -0.05, "PBEsol": -0.17, "HSE06": -0.02, "dielectric-dependent hybrid": 0.04, "methods_agree_on_the_sign": "no"}}, "r²SCAN+rVV10_structure": {"cell_A": [[7.745, -0.001, -0.002], [-0.001, 7.804, 0.004], [-0.002, 0.004, 7.748]], "fractional_positions": {"Sr": "0.9895 0.0014 0.9952; 0.9914 0.0020 0.5115; 0.9955 0.5021 0.5135; 0.5113 0.0017 0.9947; 0.5091 0.0022 0.5115; 0.5047 0.5022 0.5128", "Na": "0.9739 0.5053 0.9899; 0.5234 0.5057 0.9886", "Ti": "0.2473 0.2697 0.2446; 0.2502 0.2566 0.7610; 0.2475 0.7289 0.2438; 0.2500 0.7583 0.7580; 0.7489 0.2561 0.2512; 0.7501 0.2566 0.7577; 0.7486 0.7573 0.2522; 0.7500 0.7476 0.7587", "O": "0.2512 0.2048 0.0054; 0.0081 0.2182 0.2520; 0.2513 0.2501 0.4902; 0.0017 0.2478 0.7478; 0.2495 0.9966 0.7294; 0.2514 0.7939 0.0066; 0.0088 0.7794 0.2529; 0.2367 0.4989 0.2232; 0.2511 0.7458 0.4908; 0.0019 0.7460 0.7492; 0.2530 0.4963 0.7580; 0.7516 0.2497 0.0008; 0.4934 0.2311 0.2512; 0.7448 0.9972 0.2458; 0.7510 0.2444 0.4991; 0.5004 0.2445 0.7479; 0.7517 0.9969 0.7532; 0.7514 0.7447 0.0015; 0.4927 0.7657 0.2522; 0.7566 0.4969 0.2586; 0.7511 0.7501 0.4993; 0.5002 0.7492 0.7489; 0.7491 0.4980 0.7413"}}, "notes_on_the_results": {"doubts": ["In r²SCAN+rVV10, PBEsol and the LDA a vibration that carries a dipole is so soft that the static permittivity along a (the most polarisable axis in PBEsol) is uncertain by more than 20%.", "In r²SCAN+rVV10 and PBEsol a field of 1 MV/cm seems to switch the cell to another polarisation or form, which may even lie slightly lower, so the permittivity between the fields includes that jump, and may not be reversible.", "In r²SCAN+rVV10, PBEsol and the LDA the cell is polar, so its permittivity may be a frozen ferroelectric's, and far from that at room temperature.", "In r²SCAN+rVV10, PBEsol and the LDA a vibration is so flat that the space group, and the directions of any tilts or polarisation, aren't settled."]}, "run_times": ["a search with the learned potential PET-MAD (39 atoms): 508 s on 16 vCPUs (AMD EPYC).", "a search with the learned potential PET-MAD (39 atoms): 502 s on 32 vCPUs (AMD EPYC).", "PBEsol relaxation in VASP, 7 runs (39 atoms): 568 to 803 s each on 32 vCPUs (AMD EPYC).", "PBEsol forces on displaced atoms in VASP, 13 runs (39 atoms): 882 to 2,603 s each on 32 vCPUs (AMD EPYC, Intel Xeon).", "r²SCAN+rVV10 relaxation in VASP, 2 runs (39 atoms): 1,366 to 1,514 s each on 32 vCPUs (AMD EPYC).", "PBEsol permittivity and Born charges by perturbation theory in VASP, 2 runs (39 atoms): 926 to 1,573 s each on 32 vCPUs (AMD EPYC).", "r²SCAN+rVV10 forces on displaced atoms in VASP, 14 runs (39 atoms): 736 to 1,937 s each on 32 vCPUs (AMD EPYC, Intel Xeon).", "r²SCAN+rVV10 forces on a crystal that slides across the grid in VASP, 7 runs (39 atoms): 396 to 1,902 s each on 16 vCPUs (AMD EPYC, Intel Xeon).", "r²SCAN+rVV10 relaxation under constant forces in VASP, 8 runs (39 atoms): 814 to 1,460 s each on 32 vCPUs (AMD EPYC, Intel Xeon).", "r²SCAN+rVV10 levels on a fine mesh in VASP (39 atoms): 636 s on 32 vCPUs (AMD EPYC).", "PBEsol relaxation under constant forces in VASP, 2 runs (39 atoms): 891 to 923 s each on 32 vCPUs (AMD EPYC).", "PBEsol levels on a fine mesh in VASP, 2 runs (39 atoms): 403 to 581 s each on 32 vCPUs (AMD EPYC).", "LDA relaxation in VASP (39 atoms): 818 s on 32 vCPUs (AMD EPYC).", "LDA forces on displaced atoms in VASP, 6 runs (39 atoms): 210 to 1,293 s each on 32 vCPUs (AMD EPYC, Intel Xeon).", "LDA permittivity and Born charges by perturbation theory in VASP (39 atoms): 1,536 s on 32 vCPUs (Intel Xeon).", "LDA relaxation under constant forces in VASP, 2 runs (39 atoms): 542 to 619 s each on 32 vCPUs (AMD EPYC, Intel Xeon).", "LDA levels on a fine mesh in VASP (39 atoms): 664 s on 32 vCPUs (AMD EPYC).", "HSE06 single point in VASP (39 atoms): 957 s on 32 vCPUs (AMD EPYC).", "dielectric-dependent hybrid single point in VASP (39 atoms): 885 s on 32 vCPUs (AMD EPYC)."]}